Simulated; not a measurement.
{"formula": "K3Nb2AsSe11", "space_group": "Cc", "property": "relaxed structure and ground state", "method": {"name": "rev-vdW-DF2", "program": "VASP 6.6.1", "in_general": "The crystal is relaxed with density functional theory in VASP, a plane-wave PAW code, using rev-vdW-DF2, a nonlocal van der Waals functional, with spin. DFT starts from a learned potential's guess (PET-MAD or PET-OMat) where that lies near the starting structure, and from the starting structure too where the guess goes far. A few collinear magnetic orders are tried wherever a moment survives, and the relaxation keeps the starting symmetry unless such an order lowers it. All this is at 0 K, for perfectly ordered crystals, without zero-point energy, spin–orbit coupling or a Hubbard U. VASP gives the energies, forces and stresses, and our own optimiser moves the atoms and the cell, with the stress corrected for the finite cutoff."}, "values": {"volume_Å3_per_atom": 27.53, "density_g_per_cm3": 4.42, "formation_energy_eV_per_atom": -0.732, "band_gap_eV": 1.06, "least_direct_gap_eV": 1.15, "magnetic_order": "none"}, "structure": {"cell": {"a": 14.899, "b": 12.901, "c": 9.89, "beta": 100.05}, "sites": [["K", "4a", 0, 0.0709, 0], ["K", "4a", 0.1184, 0.4187, 0.7533], ["K", "4a", 0.2454, 0.0733, 0.66], ["Nb", "4a", 0.2008, 0.2261, 0.2679], ["Nb", "4a", 0.3844, 0.295, 0.081], ["As", "4a", 0.464, 0.155, 0.8057], ["Se", "4a", 0.0399, 0.1706, 0.6648], ["Se", "4a", 0.0875, 0.3135, 0.0713], ["Se", "4a", 0.119, 0.3486, 0.4264], ["Se", "4a", 0.1263, 0.075, 0.3291], ["Se", "4a", 0.2056, 0.2025, 0.0044], ["Se", "4a", 0.2981, 0.4686, 0.0229], ["Se", "4a", 0.3087, 0.4054, 0.252], ["Se", "4a", 0.3333, 0.2463, 0.4811], ["Se", "4a", 0.3711, 0.154, 0.2857], ["Se", "4a", 0.3941, 0.3231, 0.8183], ["Se", "4a", 0.3909, 0.0944, 0.0001]], "relaxed_in": "rev-vdW-DF2", "starting_structure": "a measured one from the Crystallography Open Database", "before_relaxation": {"space_group": "Cc", "cell": {"a": 14.944, "b": 12.916, "c": 9.945, "beta": 100.48}, "sites": [["K", "4a", 0, 0.0692, 0], ["K", "4a", 0.1208, 0.4221, 0.7505], ["K", "4a", 0.2489, 0.078, 0.6702], ["Nb", "4a", 0.2021, 0.2239, 0.2709], ["Nb", "4a", 0.3884, 0.2899, 0.0876], ["As", "4a", 0.4673, 0.15, 0.8173], ["Se", "4a", 0.0402, 0.171, 0.6713], ["Se", "4a", 0.091, 0.3084, 0.0701], ["Se", "4a", 0.1225, 0.3463, 0.427], ["Se", "4a", 0.1291, 0.0753, 0.3299], ["Se", "4a", 0.2063, 0.2005, 0.0109], ["Se", "4a", 0.3021, 0.4624, 0.0239], ["Se", "4a", 0.3104, 0.4042, 0.2477], ["Se", "4a", 0.3349, 0.2446, 0.4818], ["Se", "4a", 0.3718, 0.1534, 0.2936], ["Se", "4a", 0.3966, 0.3143, 0.8261], ["Se", "4a", 0.4023, 0.0913, 0.0114]]}}, "measured": ["Measured at an unlisted temperature: a = 14.944 Å, b = 12.916 Å, c = 9.945 Å and β = 100.48° (Do and Kanatzidis, Journal of Alloys and Compounds 381, 41, 2004; COD 1536467). The relaxed volume is 0.8% smaller. In the measured cell, the relaxed fractional coordinates put every atom within 0.15 Å of its measured place. One Se atom's nearest Se in the measured crystal lies at 2.37 Å, and in the relaxed one those two lie 2.45 Å apart. Either the calculation or the measurement may be at fault, since published coordinates are often much less sure than the cell."], "notes_on_the_results": {"notes": ["Relaxed K₃Nb₂AsSe₁₁: space group Cc, 34 atoms in the primitive cell, 27.53 Å³ per atom, 4.42 g/cm³", "Neighbours: K1 has 11 Se at 3.32 to 4.00 Å [1 more Se at 4.40 Å]. K2 has 10 Se at 3.36 to 3.89 Å and 1 As at 3.91 Å [1 more Se at 4.07 Å]. K3 has 9 Se at 3.26 to 3.93 Å and 1 As at 3.49 Å [1 more Se at 4.07 Å]. Nb1 and Nb2 have 7 Se at 2.36 to 2.90 Å [distorted NbSe₇ pentagonal bipyramid]. As has 3 Se (1 at 2.41, 1 at 2.42 and 1 at 2.50 Å) and 2 K at 3.49 and 3.91 Å. Se1 and Se4 have 1 Nb at 2.36 to 2.37 Å and 4 K at 3.26 to 3.70 Å. Se2 has 1 Se at 2.45 Å, 1 Nb at 2.60 Å (Se–Se–Nb 63°) and 3 K (1 at 3.42, 1 at 3.53 and 1 at 3.89 Å). Se3 has 1 As at 2.41 Å, 1 Nb at 2.67 Å (As–Se–Nb 101°) and 2 K at 3.36 and 3.46 Å. Se5 has 1 Se at 2.45 Å, 2 Nb at 2.64 and 2.90 Å and 4 K at 3.50 to 3.93 Å. Se6 and Se8 have 1 Se at 2.39 to 2.42 Å, 1 Nb at 2.60 to 2.64 Å (Se–Se–Nb 63 to 64°) and 2 K at 3.26 to 3.49 Å. Se7 has 1 Se at 2.39 Å, 2 Nb at 2.61 and 2.84 Å and 2 K at 3.43 and 3.63 Å. Se9 has 2 Se at 2.42 and 2.99 Å, 2 Nb at 2.68 and 2.75 Å and 2 K at 3.58 and 3.87 Å. Se10 has 1 As at 2.42 Å, 1 Nb at 2.65 Å (As–Se–Nb 91°) and 3 K (1 at 3.87, 1 at 4.00 and 1 at 4.07 Å). Se11 has 1 As at 2.50 Å, 1 Nb at 2.72 Å, 1 Se at 2.99 Å and 3 K (1 at 3.62, 1 at 3.68 and 1 at 3.85 Å). The shortest Nb–Nb distance is 3.67 Å.", "Formation energy: −0.732 eV per atom, from bcc K (space group Im-3m), bcc Nb (space group Im-3m), grey As (space group R-3m) and trigonal Se (space group P3_121).", "Magnetism: no moments survive from a start with parallel spins.", "Band gap (rev-vdW-DF2): 1.06 eV, indirect, from a point near k = (0, 0.6, 0) to a point near k = (0.87, 0.07, −0.53). The least direct gap is 1.15 eV, at a point near k = (0.7, 0.03, 0.41). Here k is in the reciprocal axes of the conventional cell."]}, "run_times": {"this_calculation": ["The learned potential PET-MAD, first guess at the structure, which DFT may not use (34 atoms): 11 s on 4 vCPUs (AMD EPYC).", "VASP, rev-vdW-DF2 single point, 2 runs (34 atoms): 4.7 min (9 k-points, spin-polarised, light settings) and 7.4 min (24 k-points) on 32 vCPUs (AMD EPYC).", "The learned potential PET-OMat, finite-difference Hessian to precondition DFT's relaxation (34 atoms): 16 s on 4 vCPUs (AMD EPYC).", "VASP, rev-vdW-DF2 relaxation (34 atoms, 9 k-points, 6 steps): 16 min on 32 vCPUs (AMD EPYC).", "VASP, rev-vdW-DF2 single point with band energies (34 atoms, 12 k-points, bands at 137 k-points): 35 min on 32 vCPUs (AMD EPYC).", "Together these used 34 vCPU-hours."]}}